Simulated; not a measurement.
{"formula": "Hf2Ni3As3", "space_group": "Pnma", "property": "plasma frequency and Fermi velocity", "method": {"name": "r²SCAN", "program": "The DFT code and BoltzTraP2 26.3.1", "known_error": "In our tests on 28 metals, its plasma frequencies missed the measured ones by 13% in the median and were mostly too high, most of all in the magnets Fe and FeSn, at 1.7 and 2.6 times the measured."}, "notes": ["BoltzTraP2 interpolated the bands from 1386 irreducible k-points. The sums over the Fermi surface are at 300 K, without spin–orbit coupling. The plasma frequency is Drude's, unscreened. All electrons are taken to have one mean free path λ, which isn't calculated. Correlations that make electrons heavier are left out."], "values": {"plasma_frequency_eV": 2.35, "rms_fermi_velocity_1e5_m_per_s": 2.62, "resistivity_times_mean_free_path_1e-16_ohm_m2": 24.9, "lowest_plasma_frequency_eV": 2.18, "highest_plasma_frequency_eV": 2.64, "resistivity_times_mean_free_path_along_best_axis_1e-16_ohm_m2": 20.2, "resistivity_times_mean_free_path_along_worst_axis_1e-16_ohm_m2": 28.5}, "structure": {"cell": {"a": 12.621, "b": 3.715, "c": 10.311}, "sites": [["Hf", "4c", 0.0051, 0.25, 0.1694], ["Hf", "4c", 0.2893, 0.25, 0.0718], ["Ni", "4c", 0.0154, 0.25, 0.5966], ["Ni", "4c", 0.2838, 0.25, 0.3628], ["Ni", "4c", 0.3346, 0.25, 0.7767], ["As", "4c", 0.1029, 0.25, 0.4001], ["As", "4c", 0.144, 0.25, 0.7593], ["As", "4c", 0.3755, 0.25, 0.5539]], "relaxed_in": "r²SCAN", "starting_structure": "a calculated one from the Materials Project"}, "ground_state": {"method": "r²SCAN", "program": "dft", "energy_above_hull_meV_per_atom": 0, "magnetic_order": "none"}, "notes_on_the_results": {"notes": ["The plasma frequency is 2.64 eV along b, 2.20 along c and 2.18 along a, with a root mean square of 2.35. On their own k-mesh, these sums have 0.47 states per eV and atom at the Fermi level.", "The resistivity times λ is 20.2 × 10⁻¹⁶ Ω m² along b, 27.9 along a and 28.5 along c, with a harmonic mean of 24.9."]}, "run_times": {"this_property": ["r²SCAN single point with band energies, 12 runs (32 atoms, 96 k-points): from 38 s (bands at 40 k-points) to 3.2 min (bands at 462 k-points) on 16 vCPUs (AMD EPYC), summing to 25 min.", "BoltzTraP2, band interpolation and Boltzmann transport, 5 runs (32 atoms): from 2 s (11 bands, 40 irreducible k-points) to 12 s (12 bands, 1,386 irreducible k-points) on 4 vCPUs (AMD EPYC), summing to 24 s.", "Together these used 6.7 vCPU-hours."]}}